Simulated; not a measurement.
{"material": "amorphous SiO₂/largely crystalline HfO₂ with an oxide layer of 75% La and 25% Sn", "family": "dipole layers between amorphous silica and largely crystalline hafnia", "design": {"dopant": "Sn", "codopant": "La", "share": 75}, "added_cations_1e14_per_cm2": {"La": 5.44, "Sn": 1.81}, "method": "Learned potentials made this structure. NEP89 quenched the two films, and PET-MAD relaxed them, and then, with every mass set to 25 u, melted the middle of the stack at 5000 K, held it at 3200 K for 4.5 ps, cooled it to 1400 K in 9 ps and then to 100 K, and relaxed it. r²SCAN at 500 eV (PAW, Γ point, dipole correction) then relaxed it for up to 12 steps, towards 0.12 eV/Å. Atoms tagged 0 stayed where the potentials put them, and those tagged 2 moved as one body. The undoped stacks' and crystalline oxides' values were calculated beforehand in the DFT code, with the same PAW files. A threshold shift is the vacuum step of a blank, which is the same stack with a layer of HfO₂, less this stack's.", "check_against_measurements": "This method missed its check: for six elements, differences between mean shifts were 0.32 V off, where 0.25 was allowed and predicting no change gives 0.44. That supports a large change's direction, and not its size. The other quantities are unchecked. No measured shift was compared for Sn.", "limits": "There is no silicon channel, gate metal or fixed charge, and the layer was put at the interface by hand. The potentials have no explicit long-range electrostatics. PET-MAD's energies favour large dipoles more than r²SCAN's do, so it probably exaggerates differences between layers. The slab's free faces can set its gap. The melt's height is fixed by an assumed volume for each oxide, which the added thickness mostly repeats.", "note": "This is one small glass. Its step scatters from glass to glass by 0.6 to 1.2 V, depending on the layer, so only the mean of many is a prediction. A state's shares are as the DFT code divides it among the atoms, and another division would give other shares.", "zero_of_the_shifts": "The blank only adds HfO₂ to HfO₂, which should shift nothing, yet its vacuum step lies 0.26 ± 0.05 V from that of the stack with no layer, for an unknown cause. So the zero of these shifts is unsure by about that much, and those from the blank were mostly more negative than the measured ones.", "threshold_shift_of_all_cells_V": {"mean": -0.511, "standard_error": 0.065, "cells": 123, "mean_from_the_stack_with_no_layer": -0.237}, "r2SCAN": {"vacuum_step_hafnia_less_silica_eV": -1.998, "slab_gap_eV": 3.939, "highest_filled_state_shares": {"O": 0.95, "Si": 0.03, "Hf": 0.0, "La": 0.01, "Sn": 0.0}, "lowest_empty_state_shares": {"O": 0.54, "Si": 0.0, "Hf": 0.17, "La": 0.03, "Sn": 0.26}, "threshold_shift_V": 0.659, "largest_force_left_eV_per_angstrom": 0.049, "dopants": {"La": {"effective_coordination_number": 5.73, "oxygen_bond_angstrom": 2.453, "share_of_its_oxygens_on_Si": 0.52, "share_of_its_oxygens_on_Hf": 0.48}, "Sn": {"effective_coordination_number": 5.19, "oxygen_bond_angstrom": 2.052, "share_of_its_oxygens_on_Si": 0.36, "share_of_its_oxygens_on_Hf": 0.45}}, "Si_O_Si_bridges": 41, "oxygens_on_one_Si": 15, "O_O_bonds": 0}, "structure_from_the_learned_potentials": {"cell_angstrom": [10.5, 10.5, 30.0], "elements": "O Si O O O O Si O O O Si O O O Si O O Si O Si O Si O O O Si O Si Si O Si Si O O O O Si O O O O O Si O O O O O Si Si Si Si O O O O O O O O Si O O Si Si Si O O Si O Si O Hf O O O Hf Hf Hf O O O Hf Hf O O O Hf Hf O O Hf O O O O Hf O O Hf Hf Hf O O O O O O Hf O Hf O O O O O Hf O Hf Hf O Hf O Hf O O O O O O Hf O Hf O O O O O Hf Hf O O O O O O O La La La O O La La La O O O O Sn O Sn O O O", "tags": "101011110110010110111010100010111101110000100001001010100100000101101100222222211122122112121111122112221122211121212121212121212211221212111211111111111111111111111", "positions_angstrom": [[9.594, 1.852, 10.304], [9.276, 6.598, 9.047], [1.624, 10.053, 10.802], [2.996, 5.014, 5.33], [1.457, 2.573, 11.232], [8.674, 7.909, 14.314], [9.187, 0.031, 18.072], [1.545, 0.313, 13.27], [1.563, 6.036, 7.061], [8.514, 6.17, 10.39], [1.563, 9.476, 12.326], [9.256, 2.443, 7.615], [2.486, 1.594, 9.055], [0.48, 1.466, 15.259], [8.118, 1.306, 7.504], [7.409, 1.307, 11.747], [6.763, 5.096, 12.138], [5.619, 5.34, 8.601], [3.727, 1.023, 11.394], [2.845, 0.426, 10.131], [7.702, 3.588, 10.476], [3.418, 9.474, 7.584], [4.405, 4.042, 12.441], [8.483, 7.932, 8.529], [6.325, 1.696, 14.258], [4.455, 5.193, 6.033], [5.246, 6.572, 5.671], [1.819, 4.564, 6.398], [9.748, 0.353, 15.188], [4.248, 5.209, 7.691], [7.677, 1.681, 13.351], [0.171, 3.09, 10.445], [9.471, 4.461, 18.645], [9.933, 4.225, 11.404], [0.328, 7.123, 8.994], [0.628, 6.824, 14.556], [1.962, 0.885, 14.723], [4.543, 6.619, 12.253], [0.644, 3.569, 8.902], [4.739, 2.2, 7.747], [10.146, 8.079, 6.62], [4.772, 8.794, 7.008], [10.266, 8.129, 14.156], [6.522, 4.073, 8.082], [7.016, 1.912, 6.47], [3.622, 9.763, 9.187], [6.17, 6.789, 8.129], [3.14, 1.961, 14.361], [5.922, 2.996, 6.991], [5.887, 7.631, 6.756], [7.96, 1.996, 10.33], [8.675, 8.676, 7.103], [1.903, 5.872, 17.465], [8.685, 10.321, 7.152], [2.813, 8.55, 12.735], [0.257, 4.085, 6.294], [2.465, 3.141, 6.919], [0.186, 8.667, 12.671], [2.119, 8.528, 7.437], [7.323, 1.287, 8.918], [10.026, 3.853, 7.748], [3.101, 0.407, 6.851], [5.366, 3.873, 5.731], [7.69, 7.033, 13.309], [0.922, 7.451, 7.5], [8.332, 4.886, 11.398], [8.792, 5.847, 12.874], [9.201, 5.213, 8.148], [5.221, 5.263, 11.703], [5.144, 5.242, 10.106], [3.167, 1.871, 7.599], [7.318, 8.254, 6.266], [9.808, 2.424, 23.14], [8.453, 9.428, 24.601], [3.203, 5.924, 24.611], [8.453, 5.924, 24.602], [9.821, 5.923, 23.134], [7.152, 4.171, 24.24], [9.821, 9.425, 23.132], [8.332, 4.936, 16.122], [5.949, 9.21, 17.151], [8.129, 9.535, 18.783], [1.906, 7.674, 24.24], [7.158, 7.674, 24.232], [4.049, 7.68, 18.814], [8.395, 0.688, 22.65], [6.003, 2.426, 24.668], [3.029, 4.044, 20.545], [5.774, 8.953, 19.182], [3.145, 4.166, 22.659], [4.137, 4.152, 18.807], [1.898, 0.676, 24.248], [8.846, 0.403, 16.54], [5.984, 6.136, 17.037], [5.921, 2.576, 17.221], [2.662, 10.454, 15.818], [5.648, 7.848, 15.733], [0.751, 2.424, 24.67], [5.674, 4.172, 22.856], [0.478, 0.721, 20.237], [8.715, 3.964, 20.464], [4.569, 5.924, 23.138], [0.425, 4.172, 22.857], [6.013, 5.929, 24.66], [4.42, 9.265, 20.929], [9.894, 2.374, 21.091], [3.157, 7.676, 22.656], [5.673, 0.678, 22.856], [4.557, 2.426, 23.147], [1.265, 4.702, 20.216], [3.612, 0.598, 20.272], [1.969, 9.877, 20.514], [6.014, 9.423, 24.662], [8.319, 3.153, 13.621], [5.684, 7.676, 22.844], [9.623, 9.678, 20.979], [7.152, 0.677, 24.239], [0.019, 9.399, 15.205], [4.568, 9.426, 23.14], [3.009, 7.731, 20.583], [3.194, 2.427, 24.628], [3.932, 5.663, 17.353], [8.396, 4.165, 22.652], [7.859, 5.741, 17.911], [0.762, 5.928, 24.664], [1.322, 7.535, 19.608], [3.202, 9.427, 24.612], [6.996, 9.198, 20.937], [0.425, 0.678, 22.857], [3.144, 0.688, 22.661], [0.477, 5.864, 18.856], [2.054, 1.985, 20.084], [1.9, 4.171, 24.247], [8.445, 2.426, 24.619], [9.312, 5.963, 20.934], [0.436, 7.675, 22.847], [7.03, 4.512, 19.294], [8.408, 7.676, 22.646], [7.759, 0.532, 20.61], [8.526, 7.882, 20.34], [4.09, 4.783, 15.624], [0.761, 9.422, 24.663], [9.068, 1.283, 19.11], [6.908, 7.243, 19.333], [7.22, 2.514, 20.698], [7.055, 8.011, 12.226], [9.327, 7.084, 18.451], [5.099, 9.057, 12.188], [10.121, 4.491, 14.296], [5.043, 0.709, 16.064], [3.744, 7.429, 16.03], [3.851, 5.906, 21.004], [2.917, 6.198, 13.94], [2.184, 8.904, 17.511], [6.376, 4.133, 15.125], [4.465, 2.481, 20.888], [5.332, 9.321, 14.45], [6.54, 6.552, 14.401], [3.717, 10.458, 18.397], [5.828, 2.861, 19.2], [1.774, 4.224, 13.48], [2.905, 2.739, 12.512], [8.773, 0.585, 13.938], [0.277, 10.232, 18.325], [5.907, 0.639, 19.564]]}, "structure_after_r2SCAN": {"cell_angstrom": [10.5, 10.5, 30.0], "elements": "O Si O O O O Si O O O Si O O O Si O O Si O Si O Si O O O Si O Si Si O Si Si O O O O Si O O O O O Si O O O O O Si Si Si Si O O O O O O O O Si O O Si Si Si O O Si O Si O Hf O O O Hf Hf Hf O O O Hf Hf O O O Hf Hf O O Hf O O O O Hf O O Hf Hf Hf O O O O O O Hf O Hf O O O O O Hf O Hf Hf O Hf O Hf O O O O O O Hf O Hf O O O O O Hf Hf O O O O O O O La La La O O La La La O O O O Sn O Sn O O O", "tags": "101011110110010110111010100010111101110000100001001010100100000101101100222222211122122112121111122112221122211121212121212121212211221212111211111111111111111111111", "positions_angstrom": [[9.661, 1.778, 10.267], [9.276, 6.598, 9.047], [1.61, 10.035, 10.714], [2.996, 5.014, 5.33], [1.498, 2.491, 11.225], [8.795, 7.89, 14.207], [9.454, -0.036, 17.839], [1.67, 0.178, 13.179], [1.563, 6.036, 7.061], [8.525, 6.124, 10.369], [1.648, 9.376, 12.196], [9.256, 2.443, 7.615], [2.486, 1.594, 9.055], [0.662, 1.396, 15.119], [8.118, 1.306, 7.504], [7.476, 1.204, 11.664], [6.871, 4.96, 12.121], [5.619, 5.34, 8.601], [3.768, 0.992, 11.343], [2.843, 0.42, 10.111], [7.798, 3.534, 10.426], [3.418, 9.474, 7.584], [4.539, 3.935, 12.383], [8.483, 7.932, 8.529], [6.501, 1.596, 14.154], [4.455, 5.193, 6.033], [5.246, 6.572, 5.671], [1.819, 4.564, 6.398], [9.936, 0.286, 15.012], [4.248, 5.209, 7.691], [7.833, 1.572, 13.237], [0.228, 3.019, 10.418], [9.767, 4.368, 18.387], [10.018, 4.172, 11.363], [0.328, 7.123, 8.994], [0.741, 6.752, 14.48], [2.128, 0.775, 14.6], [4.708, 6.542, 12.252], [0.644, 3.569, 8.902], [4.739, 2.2, 7.747], [10.146, 8.079, 6.62], [4.772, 8.794, 7.008], [10.392, 8.054, 14.056], [6.522, 4.073, 8.082], [7.016, 1.912, 6.47], [3.622, 9.763, 9.187], [6.17, 6.789, 8.129], [3.292, 1.854, 14.244], [5.922, 2.996, 6.991], [5.887, 7.631, 6.756], [8.03, 1.945, 10.293], [8.675, 8.676, 7.103], [2.18, 5.865, 17.266], [8.685, 10.321, 7.152], [2.925, 8.457, 12.514], [0.257, 4.085, 6.294], [2.465, 3.141, 6.919], [0.29, 8.549, 12.554], [2.119, 8.528, 7.437], [7.323, 1.287, 8.918], [10.026, 3.853, 7.748], [3.101, 0.407, 6.851], [5.366, 3.873, 5.731], [7.848, 7.003, 13.186], [0.922, 7.451, 7.5], [8.424, 4.813, 11.357], [8.913, 5.794, 12.788], [9.201, 5.213, 8.148], [5.34, 5.173, 11.69], [5.182, 5.213, 10.103], [3.167, 1.871, 7.599], [7.318, 8.254, 6.266], [10.184, 2.315, 22.872], [8.83, 9.319, 24.333], [3.579, 5.815, 24.342], [8.829, 5.814, 24.334], [10.197, 5.814, 22.865], [7.528, 4.062, 23.971], [10.197, 9.316, 22.864], [8.551, 4.842, 15.904], [6.267, 9.125, 16.935], [8.437, 9.437, 18.56], [2.282, 7.565, 23.972], [7.534, 7.566, 23.964], [4.35, 7.57, 18.583], [8.771, 0.579, 22.382], [6.38, 2.317, 24.4], [3.35, 3.934, 20.29], [6.105, 8.847, 18.947], [3.521, 4.057, 22.391], [4.444, 4.058, 18.574], [2.275, 0.567, 23.979], [9.024, 0.382, 16.348], [6.233, 6.052, 16.853], [6.19, 2.484, 17.019], [2.835, 10.324, 15.666], [5.873, 7.786, 15.538], [1.127, 2.315, 24.402], [6.05, 4.063, 22.587], [0.815, 0.624, 19.952], [9.052, 3.842, 20.2], [4.945, 5.815, 22.87], [0.801, 4.063, 22.589], [6.389, 5.82, 24.392], [4.751, 9.16, 20.68], [10.257, 2.275, 20.828], [3.533, 7.567, 22.388], [6.049, 0.569, 22.588], [4.933, 2.316, 22.879], [1.583, 4.547, 19.944], [3.952, 0.493, 19.996], [2.305, 9.772, 20.217], [6.39, 9.314, 24.394], [8.47, 3.046, 13.461], [6.06, 7.567, 22.576], [9.976, 9.576, 20.718], [7.528, 0.568, 23.971], [0.182, 9.323, 15.085], [4.944, 9.317, 22.872], [3.335, 7.621, 20.336], [3.571, 2.318, 24.36], [4.212, 5.589, 17.171], [8.772, 4.056, 22.383], [8.132, 5.655, 17.683], [1.138, 5.819, 24.396], [1.599, 7.413, 19.455], [3.578, 9.318, 24.344], [7.334, 9.094, 20.711], [0.801, 0.57, 22.588], [3.52, 0.579, 22.393], [0.768, 5.768, 18.654], [2.398, 1.875, 19.809], [2.276, 4.062, 23.978], [8.821, 2.317, 24.351], [9.687, 5.849, 20.664], [0.812, 7.566, 22.579], [7.342, 4.409, 19.076], [8.784, 7.567, 22.378], [8.078, 0.426, 20.384], [8.869, 7.788, 20.089], [4.298, 4.703, 15.456], [1.137, 9.312, 24.395], [9.356, 1.206, 18.886], [7.23, 7.141, 19.119], [7.547, 2.409, 20.471], [7.2, 7.944, 12.083], [9.628, 6.99, 18.204], [5.228, 8.969, 11.99], [10.269, 4.376, 14.159], [5.216, 0.606, 15.907], [3.974, 7.358, 15.853], [4.184, 5.796, 20.745], [3.033, 6.158, 13.837], [2.417, 8.743, 17.313], [6.553, 4.048, 14.915], [4.805, 2.38, 20.64], [5.481, 9.237, 14.263], [6.72, 6.478, 14.257], [4.044, 10.34, 18.137], [6.151, 2.761, 18.976], [1.933, 4.159, 13.394], [3.01, 2.682, 12.436], [8.967, 0.486, 13.751], [0.549, 10.162, 18.052], [6.22, 0.534, 19.344]]}, "run_times": ["melt and quench of 2 cells with the learned potential PET-MAD, 64 runs (165 atoms): 2,073 to 5,273 s each on 4 vCPUs (AMD EPYC, Intel Xeon).", "r²SCAN relaxation, 128 runs (165 atoms): 131 to 2,076 s each on 16 vCPUs (AMD EPYC, Intel Xeon).", "HSE06 single point, 4 runs (165 atoms): 405 to 463 s each on 16 vCPUs (AMD EPYC)."]}